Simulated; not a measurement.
{"formula": "Nb2O5", "space_group": "P1", "property": "orbital make-up of the electronic states", "method": {"name": "r²SCAN, with Löwdin's projections of the states", "program": "our DFT code", "known_error": "In our tests on 61 crystals, our DFT code and VASP agreed within 0.05 eV on a centre and 1 point on a share nine times in ten, but another choice of orbitals often changes a share by 10 to 60% of itself, and typically moves a centre by 0.1 eV, or by 0.3 for an early metal's d and 0.7 for a metal's p."}, "notes": ["Our DFT code projects the states on free atoms' orbitals, made orthogonal by Löwdin's method, and our own script averages over energy, so counts and shares are approximate.", "A shell's centre is the mean energy of the middle 80% of its filled states, over all its element's atoms, and its marks are the means around their 10% and 90% points. Its count includes its share of the bonds, so a formally empty shell has one too.", "What a shell has below the lowest energy that is counted, as in the 2s bands of N, O and F, is left out, so its count can be short.", "Energies are from the valence-band top, and states are counted down to −12 eV. A shell may have gaps between its marks, so its centre is a mean and needn't be a level. Weight in a distant band can pull a mark far out, and the centre too.", "The shares of the highest filled and the lowest empty state are means over any states that are degenerate with them. Those within 0.3 eV can differ, since a flatter band nearby can outweigh that state.", "The rest of the states lies in shells that aren't named, such as most elements' outer s, or in no orbital, as between the atoms. Most metals' empty p shells aren't projected on, so their neighbours' counts and shares take in part of that weight.", "The remaining notes are on the crystal's structure and ground state.", "The gap in r²SCAN is typically 20 to 30% too narrow, by our tests."], "structure": {"cell": {"a": 3.809, "b": 14.487, "c": 15.202, "alpha": 104.89, "beta": 97.24, "gamma": 97.51}, "sites": [["Nb", "1a", 0, 0, 0], ["Nb", "1a", 0.008, 0.8072, 0.262], ["Nb", "1a", 0.0754, 0.6235, 0.5349], ["Nb", "1a", 0.1689, 0.0757, 0.2613], ["Nb", "1a", 0.2097, 0.8895, 0.5351], ["Nb", "1a", 0.3432, 0.1587, 0.5313], ["Nb", "1a", 0.423, 0.1159, 0.7341], ["Nb", "1a", 0.5553, 0.3851, 0.7303], ["Nb", "1a", 0.6019, 0.1988, 0.0042], ["Nb", "1a", 0.688, 0.651, 0.7304], ["Nb", "1a", 0.7101, 0.4674, 0.0036], ["Nb", "1a", 0.768, 0.2745, 0.2655], ["Nb", "1a", 0.8255, 0.9214, 0.733], ["Nb", "1a", 0.8357, 0.7285, -0.0005], ["Nb", "1a", 0.928, 0.5461, 0.266], ["Nb", "1a", 0.9405, 0.3532, 0.5325], ["O", "1a", 0.0117, 0.481, 0.5476], ["O", "1a", 0.0267, 0.3696, 0.6881], ["O", "1a", 0.0755, 0.1592, 0.9925], ["O", "1a", 0.0913, 0.0523, 0.1314], ["O", "1a", 0.1092, 0.9524, 0.2643], ["O", "1a", 0.1387, 0.871, 0.4155], ["O", "1a", 0.1511, 0.7612, 0.5462], ["O", "1a", 0.1703, 0.6519, 0.6942], ["O", "1a", 0.2131, 0.4517, 0.9858], ["O", "1a", 0.2555, 0.2392, 0.2746], ["O", "1a", 0.2619, 0.1178, 0.4089], ["O", "1a", 0.3082, 0.0476, 0.5731], ["O", "1a", 0.3274, 0.9517, 0.7067], ["O", "1a", 0.3563, 0.7397, 0.9881], ["O", "1a", 0.4061, 0.5345, 0.2771], ["O", "1a", 0.4386, 0.3228, 0.5587], ["O", "1a", 0.4579, 0.227, 0.6925], ["O", "1a", 0.5049, 0.1567, 0.8565], ["O", "1a", 0.5127, 0.0353, 0.9908], ["O", "1a", 0.5456, 0.8228, 0.2799], ["O", "1a", 0.5936, 0.6226, 0.571], ["O", "1a", 0.614, 0.5133, 0.7192], ["O", "1a", 0.6228, 0.4037, 0.85], ["O", "1a", 0.6622, 0.3221, 1.0011], ["O", "1a", 0.677, 0.2222, 0.134], ["O", "1a", 0.6936, 0.1153, 0.273], ["O", "1a", 0.7388, 0.905, 0.5773], ["O", "1a", 0.7534, 0.7935, 0.7177], ["O", "1a", 0.7692, 0.695, 0.8523], ["O", "1a", 0.7851, 0.5934, 0.9846], ["O", "1a", 0.8139, 0.5069, 0.1333], ["O", "1a", 0.8325, 0.3995, 0.2702], ["O", "1a", 0.8555, 0.3051, 0.4093], ["O", "1a", 0.869, 0.1975, 0.5442], ["O", "1a", 0.8972, 0.0771, 0.7213], ["O", "1a", 0.9118, 0.9694, 0.8561], ["O", "1a", 0.9329, 0.8749, 0.9952], ["O", "1a", 0.9397, 0.7677, 0.1322], ["O", "1a", 0.9814, 0.6812, 0.2809], ["O", "1a", 0.9927, 0.5796, 0.4129]], "relaxed_in": "r²SCAN", "starting_structure": "a calculated one from the Materials Project"}, "values": {"filled_shells": {"Nb 4d": {"electrons_per_atom": 2.5, "centre_eV": -3.85, "lower_mark_eV": -5.4, "upper_mark_eV": -2.0}, "O 2p": {"electrons_per_atom": 4.8, "centre_eV": -2.63, "lower_mark_eV": -5.0, "upper_mark_eV": -0.8}}, "shares_within_0.3_eV_of_the_valence_band_top_percent": {"O 2p": 96, "Nb 4d": 3, "the rest": 1}, "shares_within_0.3_eV_of_the_conduction_band_bottom_percent": {"Nb 4d": 94, "O 2p": 5, "the rest": 1}, "shares_of_the_highest_filled_state_percent": {"O 2p": 96, "Nb 4d": 3, "the rest": 1}, "shares_of_the_lowest_empty_state_percent": {"Nb 4d": 97, "O 2p": 3}}, "ground_state": {"method": "r²SCAN", "program": "our DFT code", "energy_above_hull_meV_per_atom": 0, "magnetic_order": "none"}, "run_times": {"this_property": ["Our DFT code, r²SCAN single point with density of states (56 atoms, 63 k-points, 240-point k-mesh for the density of states): 14 min on 16 vCPUs (AMD EPYC)."]}}